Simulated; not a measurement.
{"formula": "FeVO3", "space_group": "P2_1/c", "property": "relaxed structure and formation energy", "method": {"name": "r²SCAN+U (U = 2.5 eV on Fe and 1 eV on V)", "program": "dft", "known_error": "On oxides and halides with a U in our tests, it missed measured formation enthalpies by 0.03 eV per atom and volumes by 1% on average. Its competing phases and elements may have used any of our builds. Put on one zero, their energies agreed within 0.13 meV per atom in nine of ten, but about one magnetic run in fifty ended in another state."}, "notes": ["A learned potential took the relaxation's first steps, and DFT finished it. No distortion of lower symmetry was looked for, except any that an order of spins or orbitals brings, so the crystal may be unstable against one.", "The hull is built from a list of measured and predicted phases of these elements, in the same method. Most of those were relaxed by a learned potential and then loosely by DFT, which in a few left the potential's cell as it was.", "The energies of the metals with a U, and of O₂, F₂ and Cl₂, each have a shift that is fitted to measured formation enthalpies.", "A label such as O1 counts that element's sites, in the structure's order.", "The formation energy is relative to Fe's fitted energy, V's fitted energy and O₂'s fitted energy.", "Its gap is called direct or indirect in the zone of the magnetic cell, which is twice as large as the crystal's primitive cell and folds its bands.", "In our tests on oxides, the gap in r²SCAN with a U missed measured ones by 0.5 eV on average, and was about as often too wide as too narrow.", "r²SCAN+U can choose the wrong magnetic order, or give one to a crystal that really has none."], "caution": "Some of these results are doubtful; see the notes after them.", "structure": {"cell": {"a": 6.057, "b": 5.113, "c": 6.966, "beta": 98.2}, "sites": [["Fe", "4e", 0.201, 0.2258, 0.2371], ["V", "4e", 0.3817, 0.7509, 0.4094], ["O", "4e", 0.1164, 0.6412, 0.8346], ["O", "4e", 0.2973, 0.0953, 0.9929], ["O", "4e", 0.438, 0.5682, 0.1626]], "relaxed_in": "r²SCAN+U (U = 2.5 eV on Fe and 1 eV on V)", "before_relaxation": {"source": "a calculated one from the Open Quantum Materials Database", "space_group": "P2_1/c", "cell": {"a": 6.064, "b": 5.157, "c": 7.026, "beta": 98.71}, "sites": [["Fe", "4e", 0.1943, 0.2237, 0.2364], ["V", "4e", 0.3889, 0.7482, 0.4097], ["O", "4e", 0.1171, 0.6388, 0.8318], ["O", "4e", 0.2965, 0.0981, 0.9926], ["O", "4e", 0.4368, 0.5672, 0.1622]]}}, "values": {"formation_energy_eV_per_atom": -2.084, "energy_above_hull_meV_per_atom": 34, "band_gap_eV": 1.26, "gap_is_direct": false, "least_direct_gap_eV": 1.31, "density_g_per_cm3": 4.81, "volume_Å3_per_atom": 10.68, "magnetic_order": "antiferromagnetic", "kind_of_order_is_decided_in_this_method": true, "net_moment_μB_per_formula_unit": 0.0, "dimensions_of_bonding": 3, "is_polar": false, "nearest_neighbours_Å": {"V–O": 1.71, "Fe–O": 1.99}, "neighbours": {"Fe": "6 O (4 at 1.99 to 2.08 and 2 at 2.34 to 2.37 Å) [FeO₆ octahedron, uneven bonds, angles 76 to 107°]", "V": "6 O (1 at 1.71 and 5 at 1.95 to 2.12 Å) [VO₆ octahedron, uneven bonds, angles 80 to 100°]", "O1": "1 V at 1.71 Å and 2 Fe at 2.03 and 2.08 Å", "O2": "2 V at 1.95 and 2.12 Å and 2 Fe at 1.99 and 2.01 Å", "O3": "3 V (1 at 1.98, 1 at 2.03 and 1 at 2.06 Å) and 2 Fe at 2.34 and 2.37 Å"}, "shortest_distances_of_other_pairs_Å": {"Fe–V": 2.86, "V–V": 3.1, "Fe–Fe": 3.49}, "lowest_mixture_of_other_formulas": [{"formula": "Fe2O3", "space_group": "R-3c", "share_of_atoms": 0.4, "formation_energy_eV_per_atom": -1.703, "structure_is_from": "the Materials Project"}, {"formula": "V3O5", "space_group": "P-1", "share_of_atoms": 0.32, "formation_energy_eV_per_atom": -2.519, "structure_is_from": "the Materials Project"}, {"formula": "FeV2O4", "space_group": "Fddd", "share_of_atoms": 0.28, "formation_energy_eV_per_atom": -2.248}], "energy_above_that_mixture_meV_per_atom": 33}, "measured": ["Measured on FeVO3 (phase not stated): saturation moment per atom 0.03 μB (4.2 K, at 11 kG, weak net moment, vibrating coil magnetometer)."], "notes_on_the_results": {"notes": ["Through its 6 O, Fe shares a face with 1 V, edges with 3 V, and corners with 6 Fe (Fe–O–Fe 119 to 139°) and 3 V. Through its 6 O, V shares a face with 1 Fe, edges with 3 Fe and 2 V, and corners with 3 Fe and 4 V (V–O–V 121 to 137°).", "The crystal lies 34 meV per atom above another structure of this formula, one built by analogy with a form of FeCrO₃, in space group R-3. That structure has a formation energy of −2.118 eV per atom and 10.1 Å³ per atom, and is listed with 10 atoms in its primitive cell. On its own mesh of k-points, that structure's gap is 0.6 eV in r²SCAN+U (a full calculation may find another magnetic order, and a gap that differs by about 1 eV).", "Occupations of the d shells' natural orbitals, out of 1 for each spin, with U = 2.5 eV on Fe and 1 eV on V: Fe, majority 1.00, 0.99 × 2, 0.98 × 2 and minority 0.94, 0.14, 0.08, 0.06, 0.04; V, majority 0.98, 0.36, 0.27 × 2, 0.26 and minority 0.31, 0.27, 0.21, 0.18, 0.09.", "The electrons with a U may settle in several states, and this is the lowest that a search found in this cell."]}, "run_times": {"relaxation_and_ground_state": ["The learned potential PET-OMat, first guess at the structure, which DFT may not use (20 atoms): 11 s on 4 vCPUs (AMD EPYC).", "r²SCAN+U single point, 10 runs (20 atoms, 48 k-points): from 11 s (light settings) to 45 s (spin-polarised) on 4 vCPUs (AMD EPYC), summing to 4.5 min.", "r²SCAN+U single point, 26 runs (spin-polarised): from 9 s (40 atoms, 24 k-points, light settings) to 42 s (40 atoms, 96 k-points) on 16 vCPUs (AMD EPYC), summing to 7.0 min.", "r²SCAN+U search for the lowest filling of the orbitals, 2 runs (spin-polarised, light settings): 50 s (40 atoms, 9 k-points) and 5.3 min (20 atoms, 12 k-points) on 4 vCPUs (AMD EPYC).", "r²SCAN+U relaxation, 3 runs (spin-polarised): from 23 s (20 atoms, 48 k-points, 6 steps) to 44 s (40 atoms, 24 k-points, 6 steps) on 16 vCPUs (AMD EPYC), summing to 96 s.", "r²SCAN+U single point with band energies, 3 runs (40 atoms, 96 k-points, spin-polarised): from 48 s (bands at 15 k-points) to 81 s (bands at 77 k-points) on 16 vCPUs (AMD EPYC), summing to 3.5 min.", "Together these used 4.0 vCPU-hours."]}}